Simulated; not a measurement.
{"material": "perovskite SrZrO₃ with 2 Y for Sr and 1 Sr vacancy in 8 formula units, in the lowest arrangement found, stress-free", "wanted": "its permittivity, soft modes and gap, as a capacitor's dielectric", "series": ["perovskite SrMO₃ with 2 Y for Sr and 1 Sr vacancy in 8 formula units, in the lowest arrangement found, stress-free: M changes", "perovskite AZrO₃ with 2 Y for A and 1 A vacancy in 8 formula units, in the lowest arrangement found, stress-free: A changes", "perovskite SrZrO₃ with 2 M for Sr and 1 Sr vacancy in 8 formula units, in the lowest arrangement found, stress-free: M changes"], "method": "Plane-wave PAW DFT in VASP 6.6.1 (a patched build, r10), at 0 K and without spin, in a neutral periodic cell, Sr₅Y₂Zr₈O₂₄. It has a cutoff of 600 eV, mostly the GW potentials, a correction for Pulay stress, and 8 k-points, moved a quarter of a step off Γ. The learned potential PET-MAD relaxed all 6 distinct arrangements of the added and missing atoms. It then searched for distortions from 190 shaken starts, and PBEsol relaxed its lowest 6 minima and went on from the lowest. The arrangements had two searches, of which the second and longer favoured symmetric ones, and replaced the first only if PBEsol put it 3 meV per formula unit lower. As the cell repeats, its added Y atoms form endless rows of sites under 4 Å apart. Each functional relaxed the atoms and the lattice itself, and went on downhill wherever a vibration at Γ was unstable, alone or with a strain, whose stiffness was taken from the learned potential. So only distortions with this cell's period were tried. Force constants are by central differences: along all 114 directions in PBEsol, and along the soft and polar ones (18 in r²SCAN+rVV10 and 18 in the LDA) in the others, with PBEsol's between the rest. Optical permittivities and Born charges are by perturbation theory, which VASP doesn't have for meta-GGAs. So each permittivity that is labelled r²SCAN+rVV10 has that functional's structure and forces, but PBEsol's optical part and Born charges on that structure. For fields of 1 MV/cm, the atoms are relaxed at fixed strain under the field's forces on their zero-field Born charges, with the symmetry that the field leaves. Gaps are on a finer mesh through Γ. A hybrid's is for the r²SCAN+rVV10 structure, as PBEsol's gap there plus the hybrid's change from it on a coarse mesh. The dielectric-dependent hybrid is PBE0 with its share of exact exchange set to 1 over PBEsol's mean optical permittivity there.", "definitions": "Permittivities are relative and at fixed strain, for one domain with classical ions at 0 K, and have no part from moving walls, hopping defects or carriers. a, b and c are the conventional axes of the ideal perovskite structure, as this cell deforms them. Where it shears them, values along a, b and c are along the three perpendicular directions that lie nearest to them. A mean is a third of the trace. A numerical range is for every force constant being 0.1 eV/Å² stiffer or softer, and a permittivity is given as over a value where a direction that carries a dipole is too flat to resolve. The permittivity between two fields is the change in electric displacement over the change in field, each applied to the relaxed cell. An axis's soft mode is the lowest transverse vibration that gives at least a tenth of the ions' permittivity along it, or else the one that gives most. Where several give about a tenth, a slight change in the forces can change which that is. A negative frequency is an imaginary one. A polar distortion is one that allows a polarisation which the ions on their ideal sites wouldn't, and may be only a dopant's off-centring. Shifts are from the nearest ideal sites, less the anions' mean shift. Their polarisation has no part from the electrons, and includes that of the atoms that move around a dopant or vacancy, which isn't ferroelectricity. Space groups hold within 0.012 Å, and coordinations are Hoppe's effective ones. A cell's framework is the bonds of the cations on Zr's sites, up to 1.3 times each one's mean length. The cell counts as its phase while it keeps most of the ideal framework's bonds, gains few others, and keeps roughly its shape, so it may be tilted, distorted, or rebuilt around a dopant.", "known_errors": ["Against measurements, where the first method is judged by marks that were set beforehand. In these checks alone, a cell with any polar distortion counts as having a 1/ε of 0, since none of the measured crystals is ferroelectric.", "1/ε of zirconates, hafnates, scandates and like perovskites at room temperature, in r²SCAN+rVV10, PBEsol and the LDA: 22 values are off by a mean 10%, 13% and 11%, or with signs −2.5%, −8% and −2.3% (mark 20%). That passes.", "1/ε between undoped oxides or their axes, in r²SCAN+rVV10, PBEsol and the LDA: 20 changes are off by 23%, 24% and 26% of their mean size (mark 50%); the sign is right in 20, 20 and 20 of 20 (mark 80%). That passes. Scored again afterwards, with each polar cell's own permittivity: 20 changes are off by 24%, 26% and 26% of their mean size; the sign is right in 20, 19 and 20 of 20.", "1/ε with doping or alloying, in rutile, perovskites and MgO, where Al in rutile has only a sign, in r²SCAN+rVV10, PBEsol and the LDA: 7 changes are off by 132%, 122% and 136% of their mean size (mark 50%); the sign is right in 8, 5 and 7 of 10 (mark 80%). That misses. Scored again afterwards, with each polar cell's own permittivity: 7 changes are off by 62%, 72% and 63% of their mean size; the sign is right in 8, 6 and 7 of 10.", "The permittivity in a field has no check against measurements for such oxides.", "Undoped oxides' soft modes at room temperature, in r²SCAN+rVV10, PBEsol and the LDA: 11 values are off by a mean 17%, 27% and 15%, or with signs −14%, −27% and −9% (mark 15%). That misses.", "Undoped oxides' lattice constants at room temperature, in r²SCAN+rVV10, PBEsol and the LDA: 12 values are off by a mean 0.2%, 0.3% and 1.2%, or with signs −0.2%, −0.3% and −1.2% (mark 0.5%). That passes.", "Undoped oxides' optical permittivity, which for the first method is PBEsol's on its structure, in r²SCAN+rVV10, PBEsol and the LDA: 7 values are off by a mean 15%, 16% and 15%, or with signs 15%, 16% and 15% (mark 10%). That misses.", "Undoped oxides' gaps, mostly optical ones, in HSE06, the dielectric-dependent hybrid, r²SCAN+rVV10, PBEsol and the LDA: 18 values are off by a mean 8%, 6%, 29%, 42% and 40%, or with signs −2.6%, 3.0%, −29%, −42% and −40% (mark 10%); 11 changes are off by 38%, 20%, 38%, 48% and 43% of their mean size (mark 50%); the sign is right in 10, 11, 10, 9 and 10 of 11 (mark 80%). That passes.", "A ferroelectric cell's permittivity is that of one frozen domain. So a dopant or strain that makes it more polar can lower it here, and yet raise it at room temperature, by bringing the Curie point nearer. No such permittivity has a check against measurements.", "A finer k-mesh moved a soft mode's force constant by up to 0.1 eV/Å² in rutile, anatase and SrTiO₃, which is about 3% of a permittivity of 100, and 30% of one of 1,000. Equivalent axes can differ by as much. Four cases were repeated whole on finer meshes, which moved their gaps by under 1%.", "In the first 63 repeats in Quantum ESPRESSO, with other potentials, PBEsol's 1/ε differed by a median 3%. Soft crystals differed more: KTaO₃'s permittivity was about 330 here and 2,500 there, and BaO's 109 and 75.", "A doped cell is one arrangement, and not an average over them. So the arrangement, and the cell's shape, can decide the sign of a change, and of a trend with the share.", "The learned potential slightly favours polar forms. Of the first 135 cells that were searched again from another seed, two ended lower, by 1 and 4 meV per formula unit. "], "doubts": ["Some of these results are doubtful; see the notes after them."], "static_permittivity_along_a_b_c": {"r²SCAN+rVV10": [26.3, 31.7, 27.9], "PBEsol": [27.5, 33.9, 29.6]}, "mean_static_permittivity": {"r²SCAN+rVV10": 28.6, "PBEsol": 30.3}, "optical_permittivity_along_a_b_c": {"PBEsol on the r²SCAN+rVV10 structure": [4.75, 4.61, 4.66], "PBEsol": [4.75, 4.61, 4.65]}, "along b (the most polarisable axis in PBEsol)": {"static_permittivity's_numerical_range": {"r²SCAN+rVV10": [30.4, 33.2], "PBEsol": [32.4, 35.8]}, "permittivity_between_fields_of_±1_MV_per_cm": {"r²SCAN+rVV10": 31.7, "PBEsol": 33.8}, "polarisation_gained_in_each_field_uC_per_cm2": {"r²SCAN+rVV10": [2.71, 2.72], "PBEsol": [2.86, 2.94]}, "energy_stored_in_each_field_J_per_cm3": {"r²SCAN+rVV10": [1.37, 1.35], "PBEsol": [1.42, 1.48]}}, "its_share_of_the_ions'_permittivity": {"r²SCAN+rVV10": [0.14, 0.18, 0.33], "PBEsol": [0.15, 0.25, 0.32]}, "the_cell's_lowest_and_highest_optical_vibration_per_cm": {"PBEsol": [63, 776]}, "gap_eV": {"r²SCAN+rVV10": 4.37, "PBEsol": 3.81, "HSE06": 5.46, "dielectric-dependent hybrid": 5.87}, "dielectric-dependent_hybrid's_share_of_exact_exchange": 0.214, "space_group": {"r²SCAN+rVV10": "Pm, with a polar distortion", "PBEsol": "Pm, with a polar distortion", "LDA": "Pm, with a polar distortion"}, "a_b_c_A": {"r²SCAN+rVV10": [4.076, 4.038, 4.065], "PBEsol": [4.065, 4.028, 4.055]}, "angles_deg": {"r²SCAN+rVV10": [90.0, 90.0, 91.1], "PBEsol": [90.0, 90.0, 91.2]}, "volume_per_formula_unit_A3": {"r²SCAN+rVV10": 66.89, "PBEsol": 66.39}, "mean_polar_shift_of_Zr_along_a_b_c_A": {"r²SCAN+rVV10": [-0.043, 0.037, 0.0], "PBEsol": [-0.043, 0.039, 0.0]}, "polarisation_of_the_ions'_shifts_by_formal_charges_uC_per_cm2": {"r²SCAN+rVV10": 12.9, "PBEsol": 13.4}, "mean_angle_at_the_anions_that_join_octahedra_deg": {"r²SCAN+rVV10": 151.3, "PBEsol": 151.1}, "what_explains_them_in_r²SCAN+rVV10": {"by_element": {"Y": {"mean_bond_A": 2.435, "shortest_bond_A": 2.29, "coordination": 7.7, "largest_shift_A": 0.41, "mean_PBEsol_born_charge_along_a_b_c_e": [3.7, 3.87, 3.6]}, "Sr": {"mean_bond_A": 2.61, "shortest_bond_A": 2.422, "coordination": 7.2, "largest_shift_A": 0.29, "mean_PBEsol_born_charge_along_a_b_c_e": [2.55, 2.43, 2.45]}, "Zr": {"mean_bond_A": 2.096, "shortest_bond_A": 2.025, "coordination": 5.9, "largest_shift_A": 0.1, "mean_PBEsol_born_charge_along_a_b_c_e": [5.92, 5.65, 5.82]}, "O": {"largest_shift_A": 0.7, "mean_PBEsol_born_charge_along_a_b_c_e": [-2.81, -2.71, -2.75]}}, "framework's_bonds": {"ideal": 48, "lost": 0, "new": 0}, "valence_edge": {"over_the_mean_potential_at_the_oxygen_cores_eV": 121.63, "elements'_shares": {"O": 0.95}}, "conduction_edge": {"over_the_mean_potential_at_the_oxygen_cores_eV": 126.0, "elements'_shares": {"Zr": 0.81, "O": 0.09, "Sr": 0.08}}}, "changes": {"from": "perovskite SrZrO₃, stress-free", "1000 over the mean static permittivity": {"r²SCAN+rVV10": 5.8, "PBEsol": 6.2, "methods_agree_on_the_sign": "yes"}, "the permittivity between fields of ±1 MV/cm along the most polarisable axis": {"r²SCAN+rVV10": -4.2, "PBEsol": -5.6, "methods_agree_on_the_sign": "yes"}, "the gap, in eV": {"r²SCAN+rVV10": 0.07, "PBEsol": 0.05, "HSE06": 0.11, "dielectric-dependent hybrid": 0.1, "methods_agree_on_the_sign": "yes"}}, "r²SCAN+rVV10_structure": {"cell_A": [[8.152, -0.078, 0.0], [-0.078, 8.075, 0.0], [0.0, 0.0, 8.13]], "fractional_positions": {"Y": "0.9756 0.0392 0.0000; 0.9669 0.5283 0.0000", "Sr": "0.0116 0.9748 0.5000; 0.0213 0.4998 0.5000; 0.4749 0.0185 0.0000; 0.4842 0.5113 0.0000; 0.5114 0.4819 0.5000", "Zr": "0.2473 0.2497 0.2509; 0.2473 0.2497 0.7491; 0.2494 0.7492 0.2487; 0.2494 0.7492 0.7513; 0.7471 0.2498 0.2522; 0.7471 0.2498 0.7478; 0.7473 0.7581 0.2504; 0.7473 0.7581 0.7496", "O": "0.2936 0.2724 0.0000; 0.0008 0.2987 0.1815; 0.1922 0.9966 0.1923; 0.1827 0.2233 0.5000; 0.0008 0.2987 0.8185; 0.1922 0.9966 0.8077; 0.2109 0.6735 0.0000; 0.9994 0.6938 0.2673; 0.2900 0.4979 0.2956; 0.2492 0.7830 0.5000; 0.9994 0.6938 0.7327; 0.2900 0.4979 0.7044; 0.7296 0.1871 0.0000; 0.5002 0.2253 0.2725; 0.8222 0.0041 0.2650; 0.7834 0.3012 0.5000; 0.5002 0.2253 0.7275; 0.8222 0.0041 0.7350; 0.8220 0.7900 0.0000; 0.5015 0.7766 0.1954; 0.7279 0.5021 0.1895; 0.7320 0.7121 0.5000; 0.5015 0.7766 0.8046; 0.7279 0.5021 0.8105"}}, "notes_on_the_results": {"doubts": ["In PBEsol the cell is polar, so its permittivity may be a frozen ferroelectric's, and far from that at room temperature."]}, "run_times": ["a search with the learned potential PET-MAD (39 atoms): 181 s on 16 vCPUs (AMD EPYC).", "a search with the learned potential PET-MAD (39 atoms): 207 s on 32 vCPUs (Intel Xeon).", "PBEsol relaxation in VASP, 7 runs (39 atoms): 225 to 558 s each on 32 vCPUs (AMD EPYC, Intel Xeon).", "PBEsol forces on displaced atoms in VASP, 8 runs (39 atoms): 1,126 to 1,760 s each on 32 vCPUs (AMD EPYC).", "r²SCAN+rVV10 relaxation in VASP (39 atoms): 1,353 s on 32 vCPUs (AMD EPYC).", "PBEsol permittivity and Born charges by perturbation theory in VASP, 2 runs (39 atoms): 2,406 to 2,804 s each on 32 vCPUs (AMD EPYC).", "r²SCAN+rVV10 forces on displaced atoms in VASP, 5 runs (39 atoms): 917 to 1,262 s each on 32 vCPUs (AMD EPYC, Intel Xeon).", "r²SCAN+rVV10 relaxation under constant forces in VASP, 3 runs (39 atoms): 744 to 1,465 s each on 32 vCPUs (AMD EPYC, Intel Xeon).", "r²SCAN+rVV10 levels on a fine mesh in VASP (39 atoms): 664 s on 32 vCPUs (Intel Xeon).", "PBEsol relaxation under constant forces in VASP, 2 runs (39 atoms): 329 to 378 s each on 32 vCPUs (AMD EPYC).", "PBEsol levels on a fine mesh in VASP, 2 runs (39 atoms): 589 to 1,274 s each on 32 vCPUs (AMD EPYC, Intel Xeon).", "LDA relaxation in VASP (39 atoms): 659 s on 32 vCPUs (AMD EPYC).", "LDA forces on displaced atoms in VASP, 4 runs (39 atoms): 233 to 890 s each on 32 vCPUs (AMD EPYC).", "LDA permittivity and Born charges by perturbation theory in VASP (39 atoms): 1,885 s on 32 vCPUs (AMD EPYC).", "LDA relaxation under constant forces in VASP, 2 runs (39 atoms): 353 to 354 s each on 32 vCPUs (AMD EPYC).", "LDA levels on a fine mesh in VASP (39 atoms): 759 s on 32 vCPUs (AMD EPYC).", "HSE06 single point in VASP (39 atoms): 808 s on 32 vCPUs (Intel Xeon).", "dielectric-dependent hybrid single point in VASP (39 atoms): 676 s on 32 vCPUs (AMD EPYC)."]}